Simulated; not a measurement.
{"formula": "MnScIrO6", "space_group": "P-31c", "property": "lattice thermal conductivity", "of": {"temperature_K": 600}, "method": {"name": "the phonons' Boltzmann equation with three-phonon, four-phonon and isotope scattering but none by electrons or spins, and wave-like tunnelling between branches, on forces from r²SCAN+U", "program": "The DFT code, phono3py 4.13 and FourPhonon 1.3, with our own scripts for the force constants", "known_error": "In our test on six metals, against the lattice's part in published calculations that have the electrons' scattering, three came within 15% and three were about 2 to 4 times too high, and four carbides and nitrides that we checked for their high values were 4 to 9 times too high."}, "notes": ["The crystal is taken as perfectly ordered, and any mixing of its elements on one kind of site, as in a solid solution, would usually lower the conductivity, and greatly if their masses differ widely.", "The conductivity is a mean over directions, for the perfect lattice as it is at 0 K, whether or not that survives to this temperature.", "The force constants were fitted to the forces in 76 randomly displaced supercells, without the long-range forces of Born charges, which need a gap.", "The forces are those of the ferrimagnetic state that was calculated, at 0 K. Heat that the spins carry is left out, and so is their scattering of phonons. That scattering would lower the lattice's part, above all where the spins are disordered.", "The strongest bonds set the cubic forces' share, which says little of a loosely held atom.", "The carriers' medians are weighted by the heat that each mode carries, and that of the free path needn't be the product of the other two. These medians follow whichever modes still carry the heat, so more scattering can raise them.", "Branches are counted from the lowest at each wavevector.", "The phonons' mesh has 405 wavevectors, and a listed mode's share of the heat is that of all its equivalent wavevectors together. The modes nearest Γ also stand for the longer waves that the mesh misses, so their shares, and those of the lowest frequencies, depend on the mesh.", "Tunnelling between branches is in the conductivity, and is left out of the shares of the heat and of the medians.", "The heat capacity and the diffusivity too are the vibrations' alone.", "The supercells' electrons are smeared by 0.2 eV, which weakens any anomaly that comes from the Fermi surface.", "Wavevectors q are in the reciprocal axes of the conventional cell.", "The values leave out spin–orbit coupling.", "The remaining notes are on the crystal's structure and ground state.", "The magnetic orders were compared without spin–orbit coupling, which is strong on Ir, and can change which is lowest.", "r²SCAN+U can choose the wrong magnetic order, or give one to a crystal that really has none."], "caution": "Some of these results are doubtful; see the notes after them.", "values": {"conductivity_W_per_m_K": 3.4, "conductivity_by_axis_W_per_m_K": {"a": 3.6, "b": 3.6, "c": 3.1}, "isotopically_pure_conductivity_W_per_m_K": 3.5, "conductivity_in_100_nm_grains_W_per_m_K": 3.0, "conductivity_by_axis_within_one_100_nm_grain_W_per_m_K": {"a": 3.1, "b": 3.1, "c": 2.8}, "frequency_below_which_heat_is_carried_in_100_nm_grains_cm-1": {"50%": 90, "90%": 269}, "percent_of_heat_by_the_lowest_three_branches_in_100_nm_grains": 68, "lattice_thermal_diffusivity_mm2_per_s": 0.93, "isochoric_heat_capacity_MJ_per_m3_K": 3.69, "heat_carriers": {"median_free_path_nm": 11, "median_speed_km_per_s": 3.3, "median_lifetime_ps": 3.3, "percent_of_heat_capacity_that_carries_half_the_heat": 1.0}, "frequency_below_which_heat_is_carried_cm-1": {"50%": 85, "90%": 247}, "percent_of_heat_by_frequency_cm-1": {"0 to 50": 20, "50 to 100": 44, "100 to 150": 19, "150 to 200": 1, "200 to 250": 5, "250 to 300": 3, "300 to 350": 2, "over 350": 4}, "percent_of_heat_by_branch": {"1": 29, "2": 23, "3": 19, "4": 5, "5": 3, "6": 2, "7 to 54": 17}, "modes_that_carry_the_most_heat": [{"branch": 1, "at": "q = (1/9, 0, 1/5)", "equivalent_wavevectors": 12, "frequency_cm-1": 38, "speed_km_per_s": 3.4, "lifetime_ps": 20, "percent_of_heat": 8.4}, {"branch": 3, "at": "q = (1/9, 0, 0)", "equivalent_wavevectors": 6, "frequency_cm-1": 55, "speed_km_per_s": 6.2, "lifetime_ps": 6.1, "percent_of_heat": 5.0}, {"branch": 2, "at": "q = (1/9, 0, 0)", "equivalent_wavevectors": 6, "frequency_cm-1": 39, "speed_km_per_s": 4.5, "lifetime_ps": 10, "percent_of_heat": 4.3}, {"branch": 3, "at": "q = (1/9, 0, 1/5)", "equivalent_wavevectors": 12, "frequency_cm-1": 75, "speed_km_per_s": 6.1, "lifetime_ps": 2.5, "percent_of_heat": 3.3}, {"branch": 2, "at": "q = (1/9, 0, 1/5)", "equivalent_wavevectors": 12, "frequency_cm-1": 45, "speed_km_per_s": 4.3, "lifetime_ps": 4.0, "percent_of_heat": 2.6}, {"branch": 1, "at": "q = (2/9, −1/9, 1/5)", "equivalent_wavevectors": 6, "frequency_cm-1": 64, "speed_km_per_s": 4.2, "lifetime_ps": 8.0, "percent_of_heat": 2.0}, {"branch": 1, "at": "q = (2/9, 0, 2/5)", "equivalent_wavevectors": 12, "frequency_cm-1": 74, "speed_km_per_s": 3.1, "lifetime_ps": 8.0, "percent_of_heat": 2.0}, {"branch": 2, "at": "q = (2/9, 0, 1/5)", "equivalent_wavevectors": 12, "frequency_cm-1": 73, "speed_km_per_s": 3.9, "lifetime_ps": 4.6, "percent_of_heat": 2.0}], "heat_capacity_weighted_anharmonic_linewidth_percent_of_frequency": 3.9, "cubic_forces_at_classical_thermal_displacements_percent_of_harmonic": 22, "four_phonon_percent_of_heat_carrying_phonons_scattering": 6, "tunnelling_percent_of_conductivity": 18}, "structure": {"cell": {"a": 5.023, "c": 8.584}, "sites": [["Mn", "2b", 0, 0, 0], ["Sc", "2c", "1/3", "2/3", 0.25], ["Ir", "2d", "2/3", "1/3", 0.25], ["O", "12i", 0.0177, 0.3372, 0.6223]], "relaxed_in": "r²SCAN+U (U = 1.7 eV on Mn)", "starting_structure": "a calculated one from the Alexandria database"}, "ground_state": {"method": "r²SCAN+U", "program": "dft", "energy_above_hull_meV_per_atom": 159, "magnetic_order": "ferrimagnetic"}, "notes_on_the_results": {"notes": ["In r²SCAN+U the crystal has no gap, or one of under 0.1 eV. Heat that electrons carry, which is most of a good metal's, is left out, and so is their scattering of phonons. In our test, InAs, InSb and black phosphorus, whose calculated gaps are under 0.1 eV, came within 13% of their measured conductivities. Cu, TiC and θ-TaN came within 15% of the lattice's part in published calculations that have that scattering, but W was 4 times as high. Al was about 2 to 3.5 times as high as published even without it. TiN, HfN, TaC and NbC, which were checked for their high values, were 4 to 9 times as high as published lattice parts.", "The conductivity would be 5% higher without four-phonon scattering, and unchanged in the relaxation-time approximation.", "Our own correction for the longest sound waves, which phono3py's mesh samples poorly, gives 10% of the conductivity.", "The grains' walls are taken to scatter every phonon. The conductivity in grains includes 0.62 W/(m K) of tunnelling, which was calculated again with the walls' scattering added to the modes' widths. The values by axis within one grain include tunnelling.", "Tunnelling isn't calculated again for the mean values without four-phonon scattering and with one isotope of each element, but is held at 0.62 W/(m K).", "By the fitted force constants, the lowest optical mode at Γ is 98 cm⁻¹, moving the atoms mostly along c, with 51% of its kinetic energy on Sc, 36% on Ir and 13% on O; and the lowest mode of the waves that double the cell, at A, is 77 cm⁻¹, moving the atoms mostly perpendicular to c, with 54% of its kinetic energy on Ir, 23% on O, 12% on Sc and 11% on Mn. A mode can be low because its atoms are heavy, so these shares needn't show which atom is held most loosely. But a separate calculation by frozen waves gave 49 cm⁻¹ for the lowest optical mode at Γ. So at least one of the two calculations is off there, and the conductivity may be too.", "A separate calculation of its harmonic spectrum, by frozen waves, found no imaginary mode at its own wavevectors.", "The remaining notes are on the crystal's structure and ground state.", "The crystal comes out as a metal with its U, which suits insulators: a U favours moments, and an order of charges or orbitals that would open a gap can be missed."]}, "run_times": {"this_property": ["Drawing of randomly displaced supercells: 2 s on 4 vCPUs (AMD EPYC).", "r²SCAN+U single point, 82 runs (spin-polarised): from 29 s (54 atoms, 3×3×3 k-mesh) to 8.5 min (90 atoms, 30 k-points) on 16 vCPUs, summing to 3.2 h.", "phono3py and FourPhonon, phonon Boltzmann transport with three-phonon scattering and randomly sampled four-phonon processes, after a fit of force constants to given forces (18 atoms, 405 three-phonon q-points): 3.5 min on 16 vCPUs (AMD EPYC).", "Together these used 52 vCPU-hours."]}}